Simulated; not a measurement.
{"formula": "RbAlTe2", "space_group": "I4/mcm", "property": "relaxed structure and formation energy", "method": {"name": "r²SCAN+rVV10", "program": "dft"}, "notes": ["A learned potential took the relaxation's first steps, and DFT finished it. No distortion of lower symmetry was looked for, except any that an order of spins or orbitals brings, so the crystal may be unstable against one.", "The values with spin–orbit coupling rest on a further run, with no atom moved. All the others leave it out.", "The hull is built from a list of measured and predicted phases of these elements, in the same method. Most of those were relaxed by a learned potential and then loosely by DFT, which in a few left the potential's cell as it was.", "The formation energy is relative to bcc Rb, fcc Al and trigonal Te.", "The gap in r²SCAN+rVV10 is typically 20 to 30% too narrow, by our tests.", "With spin–orbit coupling a gap in r²SCAN+rVV10 is usually too narrow, so it needn't be nearer the real one than the gap without."], "values": {"formation_energy_eV_per_atom": -0.963, "energy_above_hull_meV_per_atom": 0, "cohesive_energy_eV_per_atom": 3.36, "band_gap_eV": 2.22, "gap_is_direct": false, "least_direct_gap_eV": 2.33, "density_g_per_cm3": 4.53, "volume_Å3_per_atom": 33.69, "magnetic_order": "none", "formation_energy_with_spin_orbit_eV_per_atom": -0.955, "band_gap_with_spin_orbit_eV": 1.97, "least_direct_gap_with_spin_orbit_eV": 2.32, "dimensions_of_bonding": 3, "is_polar": false, "nearest_neighbours_Å": {"Al–Te": 2.65, "Rb–Rb": 3.49}, "neighbours": {"Rb": "2 Rb at 3.49 Å and 8 Te at 3.73 Å", "Al": "4 Te at 2.65 Å [AlTe₄ tetrahedron, angles 98 to 116°]", "Te": "2 Al at 2.65 Å (82° apart) and 4 Rb at 3.73 Å"}, "shortest_distances_of_other_pairs_Å": {"Al–Al": 3.49}, "lowest_mixture_of_other_formulas": [{"formula": "Rb3AlTe3", "space_group": "P2_1/c", "share_of_atoms": 0.583, "formation_energy_eV_per_atom": -1.127, "structure_is_by_analogy": true}, {"formula": "Al2Te3", "space_group": "P2_1/c", "share_of_atoms": 0.417, "formation_energy_eV_per_atom": -0.526, "structure_is_from": "the Materials Project"}], "energy_above_that_mixture_meV_per_atom": -86}, "structure": {"cell": {"a": 8.787, "c": 6.982}, "sites": [["Rb", "4a", 0, 0, 0.25], ["Al", "4b", 0, 0.5, 0.25], ["Te", "8h", 0.1605, 0.6605, 0]], "relaxed_in": "r²SCAN+rVV10", "before_relaxation": {"source": "a calculated one, made by putting other elements into a structure from the Materials Project or the Crystallography Open Database and relaxing it with the learned potential PET-OMat", "space_group": "I4/mcm", "cell": {"a": 9.017, "c": 7.107}, "sites": [["Rb", "4a", 0, 0, 0.25], ["Al", "4b", 0, 0.5, 0.25], ["Te", "8h", 0.1569, 0.6569, 0]]}}, "notes_on_the_results": {"notes": ["Through its 4 Te, Al shares edges with 2 Al. That count leaves out Rb.", "Another structure of this formula, one from Alexandria in space group C2/c, lies 4 meV per atom below the crystal, which counts as a tie, and its volume is about 10% larger.", "The relaxed crystal is itself among the listed phases, one built by analogy with a form of KAlTe₂.", "No moments survive from a start with parallel spins.", "The band gap is indirect, from a point near k = (0.17, 0.17, 0) to the zone-boundary point k = (1, 0, 0). The least direct gap lies at the zone-boundary point k = (1, 0, 0). Here k is in the reciprocal axes of the conventional cell."], "on_the_method": {"known_error": "On compounds with a large volume per atom in our tests, it missed measured formation enthalpies by 0.06 eV per atom and volumes by 1.7% on average. Its competing phases and elements may have used any of our builds. Put on one zero, their energies agreed within 0.13 meV per atom in nine of ten, but about one magnetic run in fifty ended in another state."}}, "run_times": {"relaxation_and_ground_state": ["The learned potential PET-MAD, first guess at the structure, which DFT may not use (8 atoms): 22 s on 4 vCPUs (AMD EPYC).", "r²SCAN+rVV10 single point, 2 runs (8 atoms): 9 s (3×3×3 k-mesh) and 13 s (32 k-points, spin-polarised) on 4 vCPUs (Intel Xeon).", "r²SCAN+rVV10 single point (8 atoms, 192 k-points): 5 s on 16 vCPUs (Intel Xeon).", "r²SCAN+rVV10 relaxation (8 atoms, 32 k-points, 6 steps): 7 s on 16 vCPUs (AMD EPYC).", "r²SCAN+rVV10 single point with band energies, 2 runs (8 atoms, 32 k-points): 7 s (bands at 12 k-points) and 12 s (bands at 36 k-points) on 4 vCPUs (Intel Xeon 6975P-C).", "r²SCAN+rVV10+SOC single point with band energies (8 atoms, 3×3×3 k-mesh, bands at 9 k-points): 16 s on 4 vCPUs (Intel Xeon Platinum 8375C).", "r²SCAN+rVV10+SOC single point with band energies (8 atoms, 3×3×3 k-mesh, with a search for the band edges over many further k-points): 6 s on 16 vCPUs (AMD EPYC).", "Together these used 10 vCPU-minutes."]}}